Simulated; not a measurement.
{"material": "TiN(001) on Mo₂B(101) (CuAl₂ structure)", "family": "metal films on borides", "design": {"metal": "TiN(001)", "substrate": "Mo2B(101)"}, "interface": "TiN(001) on Mo₂B(101) (CuAl₂ structure)", "metal_structure": "rock salt", "model": "A clean film on a clean face, at 0 K. It is strained to a common cell with at least six of its atoms to a layer, and never to a smaller one or a multiple of that, even where the two lattices match, so it usually meets the face at many different sites. The work of adhesion is the work to part them, or twice the metal's surface energy if that is less. The contact angle follows from it by the Young–Dupré equation.", "method": "r²SCAN+rVV10 with PAW at 450 eV, in the DFT code. The learned potential PET-MAD searched for the face's reconstruction and the film's placing, and DFT relaxed the lowest that it found, with the ceramic's lower half held and the film's outer layers rigid. There is no dipole correction. Each material's crystal and surface energy, and an insulator's band edges, were calculated once beforehand, and aren't among this design's timed runs.", "check_against_measurements": {"summary": "The work of adhesion was compared with published wetting, mostly read at second hand (Samsonov 1973, Passerone 2006 and 2007, and others). Nearly all is of liquid drops, whose works were divided by 0.78, the median ratio of the liquids' measured tensions to the calculated surface energies. On 18 pairs, changes were 1.21 J/m² off, against 1.36 for predicting none. All 18 were calculated to wet fully, though 13 were measured at over 90°, perhaps on oxidised faces. Each value is then twice the metal's surface energy, whatever the substrate. With one disputed pair, Cu on TiB₂, the method is no better than predicting no change. The height is unchecked. Those pairs are all on TiB₂, ZrB₂ and HfB₂, so the other borides are unchecked, as are films of Sb, Bi and compounds.", "properties": {"work of adhesion": {"bar": "missed, with an error in a change of 1.21 J/m² where at most 0.45 was allowed, and 55% of signs right where 80% were needed", "least_change_taken_as_resolved": "1.3 J/m²"}}}, "warnings": ["The film is perfectly ordered, and none of its elements is let gather at a face. Its contact angle is only formal."], "work_of_adhesion_J_per_m2": 2.67, "work_to_part_J_per_m2": 2.67, "work_to_part_before_sides_relax_J_per_m2": 3.64, "work_to_part_by_PET_MAD_J_per_m2": 1.67, "given_back_as_sides_relax_J_per_m2": {"film": 0.67, "ceramic": 0.29}, "contact_angle_degrees": 60, "metal_surface_energy_J_per_m2": 1.78, "ceramic_surface_energy_mean_of_both_faces_J_per_m2": 3.54, "first_layer_above_highest_ceramic_atom_angstrom": 2.01, "first_layer_to_nearest_ceramic_atom": {"N–Mo": {"least_angstrom": 2.12, "mean_angstrom": 2.6, "film_atoms": 9, "film_atoms_near_the_least": 5, "near_means_within_angstrom": 0.35}, "N–B": {"least_angstrom": 2.73, "mean_angstrom": 3.12, "film_atoms": 9, "film_atoms_near_the_least": 5, "near_means_within_angstrom": 0.35}, "Ti–Mo": {"least_angstrom": 2.46, "mean_angstrom": 2.68, "film_atoms": 9, "film_atoms_near_the_least": 7, "near_means_within_angstrom": 0.35}, "Ti–B": {"least_angstrom": 2.45, "mean_angstrom": 3.04, "film_atoms": 9, "film_atoms_near_the_least": 2, "near_means_within_angstrom": 0.35}}, "in_the_top_angstrom_of_a_cell_of_the_bare_face": "2 Mo and 1 B", "area_angstrom2": 80.6, "film_principal_strains": [0.0401, -0.0359], "angle_as_laid_between_film_shortest_in_plane_bond_and_face_shortest_repeat_degrees": 28.6, "k_mesh": [3, 3, 1], "crystals": ["Mo₂B is indexed in I4/mcm, with a = 5.530 Å, c = 4.740 Å, as DFT relaxed it. It started from the Crystallography Open Database's entry 1511240, which PET-MAD relaxed first."], "structure_relaxed_by_PET_MAD": {"cell_angstrom": [[-2.457, 8.809, 0.0], [-9.145, 0.0, 0.0], [0.0, 0.0, 28.866]], "elements": ["Mo", "Mo", "Mo", "Mo", "B", "B", "B", "B", "Mo", "Mo", "Mo", "Mo", "Mo", "Mo", "Mo", "Mo", "B", "B", "B", "B", "Mo", "Mo", "Mo", "Mo", "Mo", "Mo", "Mo", "Mo", "B", "B", "B", "B", "Mo", "Mo", "Mo", "Mo", "Mo", "Mo", "Mo", "Mo", "B", "B", "B", "B", "Mo", "Mo", "Mo", "Mo", "Mo", "Mo", "Mo", "Mo", "B", "B", "B", "B", "Mo", "Mo", "Mo", "Mo", "Mo", "Mo", "Mo", "Mo", "B", "B", "B", "B", "Mo", "Mo", "Mo", "Mo", "Ti", "Ti", "Ti", "Ti", "Ti", "Ti", "Ti", "Ti", "Ti", "N", "N", "N", "N", "N", "N", "N", "N", "N", "Ti", "Ti", "Ti", "Ti", "Ti", "Ti", "Ti", "Ti", "Ti", "N", "N", "N", "N", "N", "N", "N", "N", "N", "Ti", "Ti", "Ti", "Ti", "Ti", "Ti", "Ti", "Ti", "Ti", "N", "N", "N", "N", "N", "N", "N", "N", "N", "Ti", "Ti", "Ti", "Ti", "Ti", "Ti", "Ti", "Ti", "Ti", "N", "N", "N", "N", "N", "N", "N", "N", "N"], "positions_angstrom": [[-4.249, 4.518, 5.5], [-3.021, 0.114, 5.5], [-8.822, 4.518, 5.5], [-7.593, 0.114, 5.5], [-3.237, 2.44, 5.777], [-4.465, 6.844, 5.777], [-7.81, 2.44, 5.777], [-9.038, 6.844, 5.777], [-0.85, 1.814, 5.97], [-2.078, 6.218, 5.97], [-5.422, 1.814, 5.97], [-6.651, 6.218, 5.97], [-1.995, 3.872, 7.101], [-3.223, 8.277, 7.101], [-6.567, 3.872, 7.101], [-7.796, 8.277, 7.101], [-4.229, 3.2, 7.365], [-5.458, 7.604, 7.365], [-8.802, 3.2, 7.365], [-10.03, 7.604, 7.365], [-3.147, 1.185, 7.744], [-4.375, 5.589, 7.744], [-7.719, 1.185, 7.744], [-8.948, 5.589, 7.744], [-0.869, 1.85, 8.937], [-2.097, 6.254, 8.937], [-5.441, 1.85, 8.937], [-6.67, 6.254, 8.937], [-5.528, 4.197, 9.232], [-6.756, 8.601, 9.232], [-10.1, 4.197, 9.232], [-11.328, 8.601, 9.232], [-3.241, 3.638, 9.521], [-4.47, 8.042, 9.521], [-7.814, 3.638, 9.521], [-9.042, 8.042, 9.521], [-3.199, 1.3, 10.752], [-4.441, 5.699, 10.776], [-7.781, 1.294, 10.789], [-9.022, 5.694, 10.746], [-0.877, 0.698, 10.991], [-2.105, 5.091, 10.96], [-5.462, 0.686, 10.939], [-6.717, 5.114, 11.012], [-1.003, 3.055, 11.364], [-2.263, 7.448, 11.35], [-5.605, 3.053, 11.344], [-6.805, 7.47, 11.338], [-3.329, 3.784, 12.503], [-4.542, 8.172, 12.523], [-7.898, 3.729, 12.54], [-9.173, 8.153, 12.482], [-2.247, 1.744, 12.929], [-3.458, 6.189, 13.037], [-6.833, 1.75, 13.037], [-8.022, 6.073, 12.816], [-4.549, 1.127, 13.073], [-5.69, 5.44, 13.156], [-9.06, 1.052, 13.209], [-10.31, 5.486, 13.159], [-1.008, 3.125, 14.388], [-2.412, 7.568, 14.645], [-5.577, 3.159, 14.498], [-6.883, 7.567, 14.16], [-3.234, 2.509, 14.361], [-4.53, 6.898, 14.422], [-7.799, 2.506, 14.457], [-9.199, 6.96, 14.468], [-2.392, 0.543, 14.851], [-3.414, 4.77, 14.869], [-6.666, 0.396, 14.93], [-8.019, 5.089, 14.915], [-4.425, 8.471, 17.188], [-5.29, 11.504, 16.877], [-8.065, 10.604, 17.025], [-10.872, 9.682, 16.915], [-6.078, 14.643, 17.143], [-8.804, 13.523, 17.041], [-11.606, 12.487, 17.04], [-7.17, 7.696, 16.855], [-12.44, 15.37, 16.769], [-7.888, 15.464, 17.158], [-6.188, 9.586, 16.977], [-9.0, 8.673, 16.984], [-2.601, 7.629, 16.923], [-7.097, 12.549, 16.6], [-9.852, 11.549, 17.212], [-3.506, 10.568, 16.885], [-10.635, 14.426, 16.979], [-4.339, 13.506, 16.932], [-2.603, 7.634, 19.153], [-3.479, 10.582, 19.113], [-6.238, 9.606, 19.132], [-9.016, 8.618, 19.068], [-4.306, 13.49, 19.1], [-7.061, 12.514, 19.197], [-9.84, 11.548, 19.185], [-7.904, 15.468, 19.193], [-10.675, 14.485, 19.088], [-4.434, 8.619, 19.176], [-5.274, 11.552, 19.054], [-8.035, 10.566, 19.128], [-10.817, 9.586, 19.088], [-6.082, 14.478, 19.163], [-8.859, 13.508, 19.125], [-11.649, 12.537, 19.131], [-7.236, 7.643, 19.092], [-12.439, 15.46, 19.05], [-4.447, 8.614, 21.253], [-5.266, 11.55, 21.253], [-8.041, 10.571, 21.253], [-10.816, 9.593, 21.253], [-6.085, 14.486, 21.253], [-8.86, 13.508, 21.253], [-11.635, 12.529, 21.253], [-7.222, 7.635, 21.253], [-12.454, 15.465, 21.253], [-7.882, 15.465, 21.253], [-6.244, 9.593, 21.253], [-9.019, 8.614, 21.253], [-2.65, 7.635, 21.253], [-7.063, 12.529, 21.253], [-9.838, 11.55, 21.253], [-3.469, 10.571, 21.253], [-10.657, 14.486, 21.253], [-4.288, 13.508, 21.253], [-2.65, 7.635, 23.366], [-3.469, 10.571, 23.366], [-6.244, 9.593, 23.366], [-9.019, 8.614, 23.366], [-4.288, 13.508, 23.366], [-7.063, 12.529, 23.366], [-9.838, 11.55, 23.366], [-7.882, 15.465, 23.366], [-10.657, 14.486, 23.366], [-4.447, 8.614, 23.366], [-5.266, 11.55, 23.366], [-8.041, 10.571, 23.366], [-10.816, 9.593, 23.366], [-6.085, 14.486, 23.366], [-8.86, 13.508, 23.366], [-11.635, 12.529, 23.366], [-7.222, 7.635, 23.366], [-12.454, 15.465, 23.366]]}, "structure_relaxed_by_DFT": {"cell_angstrom": [[-2.457, 8.809, 0.0], [-9.145, 0.0, 0.0], [0.0, 0.0, 28.866]], "elements": ["Mo", "Mo", "Mo", "Mo", "B", "B", "B", "B", "Mo", "Mo", "Mo", "Mo", "Mo", "Mo", "Mo", "Mo", "B", "B", "B", "B", "Mo", "Mo", "Mo", "Mo", "Mo", "Mo", "Mo", "Mo", "B", "B", "B", "B", "Mo", "Mo", "Mo", "Mo", "Mo", "Mo", "Mo", "Mo", "B", "B", "B", "B", "Mo", "Mo", "Mo", "Mo", "Mo", "Mo", "Mo", "Mo", "B", "B", "B", "B", "Mo", "Mo", "Mo", "Mo", "Mo", "Mo", "Mo", "Mo", "B", "B", "B", "B", "Mo", "Mo", "Mo", "Mo", "Ti", "Ti", "Ti", "Ti", "Ti", "Ti", "Ti", "Ti", "Ti", "N", "N", "N", "N", "N", "N", "N", "N", "N", "Ti", "Ti", "Ti", "Ti", "Ti", "Ti", "Ti", "Ti", "Ti", "N", "N", "N", "N", "N", "N", "N", "N", "N", "Ti", "Ti", "Ti", "Ti", "Ti", "Ti", "Ti", "Ti", "Ti", "N", "N", "N", "N", "N", "N", "N", "N", "N", "Ti", "Ti", "Ti", "Ti", "Ti", "Ti", "Ti", "Ti", "Ti", "N", "N", "N", "N", "N", "N", "N", "N", "N"], "positions_angstrom": [[-4.249, 4.518, 5.5], [-3.021, 0.114, 5.5], [-8.822, 4.518, 5.5], [-7.593, 0.114, 5.5], [-3.237, 2.44, 5.777], [-4.465, 6.844, 5.777], [-7.81, 2.44, 5.777], [-9.038, 6.844, 5.777], [-0.85, 1.814, 5.97], [-2.078, 6.218, 5.97], [-5.422, 1.814, 5.97], [-6.651, 6.218, 5.97], [-1.995, 3.872, 7.101], [-3.223, 8.277, 7.101], [-6.567, 3.872, 7.101], [-7.796, 8.277, 7.101], [-4.229, 3.2, 7.365], [-5.458, 7.604, 7.365], [-8.802, 3.2, 7.365], [-10.03, 7.604, 7.365], [-3.147, 1.185, 7.744], [-4.375, 5.589, 7.744], [-7.719, 1.185, 7.744], [-8.948, 5.589, 7.744], [-0.869, 1.85, 8.937], [-2.097, 6.254, 8.937], [-5.441, 1.85, 8.937], [-6.67, 6.254, 8.937], [-5.528, 4.197, 9.232], [-6.756, 8.601, 9.232], [-10.1, 4.197, 9.232], [-11.328, 8.601, 9.232], [-3.241, 3.638, 9.521], [-4.47, 8.042, 9.521], [-7.814, 3.638, 9.521], [-9.042, 8.042, 9.521], [-3.194, 1.274, 10.756], [-4.432, 5.686, 10.783], [-7.784, 1.282, 10.804], [-9.017, 5.68, 10.764], [-0.865, 0.687, 10.97], [-2.087, 5.079, 10.931], [-5.448, 0.671, 10.925], [-6.686, 5.096, 10.974], [-1.012, 3.04, 11.344], [-2.262, 7.446, 11.349], [-5.608, 3.045, 11.326], [-6.822, 7.445, 11.329], [-3.318, 3.751, 12.469], [-4.538, 8.152, 12.508], [-7.882, 3.723, 12.523], [-9.165, 8.14, 12.482], [-2.256, 1.707, 12.911], [-3.461, 6.152, 13.007], [-6.822, 1.73, 13.002], [-8.066, 6.08, 12.861], [-4.553, 1.093, 13.074], [-5.704, 5.435, 13.15], [-9.058, 1.044, 13.208], [-10.326, 5.466, 13.148], [-1.003, 3.111, 14.346], [-2.423, 7.542, 14.616], [-5.581, 3.144, 14.45], [-6.864, 7.563, 14.145], [-3.237, 2.506, 14.331], [-4.549, 6.892, 14.456], [-7.795, 2.514, 14.474], [-9.176, 6.934, 14.422], [-2.456, 0.544, 14.873], [-3.422, 4.74, 14.848], [-6.696, 0.387, 14.917], [-8.053, 5.032, 14.9], [-4.377, 8.446, 17.098], [-5.284, 11.5, 16.777], [-8.036, 10.574, 16.96], [-10.859, 9.624, 16.886], [-6.044, 14.613, 17.095], [-8.779, 13.505, 16.968], [-11.617, 12.432, 16.993], [-7.136, 7.66, 16.803], [-12.4, 15.365, 16.716], [-7.86, 15.433, 17.132], [-6.169, 9.542, 16.934], [-8.975, 8.626, 16.956], [-2.565, 7.606, 16.906], [-7.07, 12.529, 16.652], [-9.839, 11.504, 17.163], [-3.492, 10.527, 16.85], [-10.63, 14.375, 16.952], [-4.317, 13.504, 16.928], [-2.567, 7.622, 19.106], [-3.477, 10.562, 19.033], [-6.208, 9.583, 19.058], [-8.977, 8.603, 18.988], [-4.293, 13.448, 19.049], [-7.032, 12.484, 19.073], [-9.821, 11.511, 19.111], [-7.901, 15.431, 19.149], [-10.666, 14.449, 19.002], [-4.416, 8.59, 19.114], [-5.255, 11.523, 19.005], [-8.009, 10.542, 19.059], [-10.8, 9.559, 19.048], [-6.064, 14.461, 19.113], [-8.84, 13.486, 19.062], [-11.632, 12.502, 19.071], [-7.21, 7.613, 19.042], [-12.426, 15.438, 19.007], [-4.43, 8.588, 21.194], [-5.249, 11.524, 21.194], [-8.024, 10.546, 21.194], [-10.8, 9.567, 21.194], [-6.068, 14.461, 21.194], [-8.843, 13.482, 21.194], [-11.619, 12.503, 21.194], [-7.206, 7.609, 21.194], [-12.438, 15.44, 21.194], [-7.865, 15.44, 21.195], [-6.227, 9.567, 21.195], [-9.003, 8.588, 21.195], [-2.633, 7.609, 21.195], [-7.046, 12.503, 21.195], [-9.822, 11.524, 21.195], [-3.452, 10.546, 21.195], [-10.64, 14.461, 21.195], [-4.271, 13.482, 21.195], [-2.633, 7.609, 23.307], [-3.452, 10.546, 23.307], [-6.227, 9.567, 23.307], [-9.003, 8.588, 23.307], [-4.271, 13.482, 23.307], [-7.046, 12.503, 23.307], [-9.822, 11.524, 23.307], [-7.865, 15.44, 23.307], [-10.64, 14.461, 23.307], [-4.43, 8.588, 23.307], [-5.249, 11.524, 23.307], [-8.024, 10.546, 23.307], [-10.8, 9.567, 23.307], [-6.068, 14.461, 23.307], [-8.843, 13.482, 23.307], [-11.619, 12.503, 23.307], [-7.206, 7.609, 23.307], [-12.438, 15.44, 23.307]]}, "run_times": ["search of a film's placings with PET-MAD (144 atoms): 127 s on 16 vCPUs (AMD EPYC).", "r²SCAN+rVV10 relaxation of a slab, 5 runs (72 to 144 atoms): 70 to 400 s each on 16 vCPUs (AMD EPYC, Intel Xeon)."]}